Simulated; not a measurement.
{"film": "amorphous In–Ga–Zn oxide (In:Ga:Zn = 2:3:1)", "defect": "one H in an oxygen vacancy", "method": "Plane-wave PAW DFT in VASP 6.6.1, with the potentials In_d, Ga_d_GW, Zn, O and H, at 450 eV, in a periodic amorphous cell of about 72 metal atoms, made self-consistent at the one k-point (¼, ¼, ¼). Each run begins with a rough one in PBEsol, which in a charged cell gives a BRMIX warning, as it starts from neutral atoms. Every run is a single point at a structure that r²SCAN relaxed in our DFT code, in a cell that a learned potential had quenched. A defect's structure is a minimum from a search about one site. It needn't be the lowest there, nor its charge the stable one. The cell has one defect for about 100 O, and a uniform background cancels any charge. Its O are matched to the perfect film's by the least movement, which also names any vacant site, and a distance from the defect is from the nearest of that site and its H. r²SCAN and LAK are meta-GGAs, and HSE06 is a screened hybrid. A quadrupole coupling, as NMR sees it, is C_Q = eQV_zz/h, where V_zz is the largest principal value in size of the electric field gradient at the nucleus, with the atoms at rest and no spin. η is that tensor's asymmetry, from 0 to 1, and near 1 the sign of C_Q means little. Q is 2.85783 for ²H, −25.58 for ¹⁷O, 772 for ¹¹⁵In, 107 for ⁷¹Ga and 122 for ⁶⁷Zn, in mb (Pyykkö, Mol. Phys. 116, 1328, 2018), the last good to 8%. The cores are frozen, so their polarisation is left out. The atoms described are any H, any hydroxyl's O, the nearest metal to any H on metal and, where electrons are trapped, the nearby metal or pair of metals whose spheres gain most s electrons in r²SCAN. Beside an H, those must also match the metals that hold the electrons in our DFT code. If that leaves no O or no metal, the most changed one is added, which is that within 4 Å whose 1s level the defect moves most, up or down. In, Ga and Zn count as bonded to O within 2.65, 2.35 and 2.5 Å, and to H within 2.45, 2.2 and 2.25, and H to O within 1.3.", "film's_making": "The film is modelled by 8 cubic, periodic and stoichiometric cells of 174 atoms, with no surface and no hydrogen of their own. A learned potential cooled each from a melt, at 10 K/ps from 1,900 to 700 K, at no pressure. r²SCAN relaxed the cells to zero pressure, though a cube keeps a shear stress of about 1 GPa, and aged them: it put a vacancy (neutral, and +2) or a proton at each O, or a hydride beside each metal atom, relaxed, undid that and relaxed again, and kept any form that was over 0.04 eV lower with no O–O or metal–metal bond. A wider search can still find lower ones. A sputtered or ALD film isn't made so, and its structure may differ.", "known_errors": "Against PySCF's r²SCAN with all electrons in 11 small molecules, the gradients at In, Ga and Zn were on average 10 to 12% too small with the usual potentials, and 2 to 4% with semicore ones, which free the next s and p shells. With either they were about 4% too small at O, and 3% too large at H. In four cells of amorphous InGaZnO₄, semicore potentials raised In's by 10%, Ga's by 9% and Zn's by 4%. No value here is corrected for that. In five defects' cells with the usual potentials, a cutoff of 600 eV or four k-points moved an element's in r²SCAN by under 1% on average. No larger cell was tried, and no second code has repeated a film.", "lab_check": "Against seven measured couplings of Zn, Ga and O in crystalline oxides and hydroxides, r²SCAN's median miss was 20%, which misses our bar of 15%, LAK's 20% and HSE06's 18%. r²SCAN's were 20 to 26% too small at three Ga, 43% at the one Zn, and up to 17% too large at three O. With semicore potentials, which we tried afterwards, its median miss was 18%. We found none at In or H, or in a film.", "series": "Quadrupole couplings: single H atoms in oxygen vacancies in amorphous In–Ga–Zn oxide (In:Ga:Zn = 2:3:1)", "cell": {"name": "cell 1, site 162", "atoms_with_no_defect": "In24 Ga36 Zn12 O102", "side_Å": 13.03, "film's_density_g/cm³": 5.81}, "charge": "−1", "hydrogen_is": "H on metal", "metals_about_the_vacant_site_in_the_perfect_film": "InGa2", "atoms_within_4_Å_of_the_defect_or_described_below,_by_their_numbers_in_this_cell,_xyz_in_Å": "the vacant site: 0.32 -0.41 -0.46; H 173: 0.00 0.00 0.00; Ga 43: -1.19 -0.61 -0.97; Ga 37: 0.84 0.76 1.34; O 135: 1.57 -0.44 -1.93; O 110: -0.70 -2.33 -1.34; In 15: 1.51 -2.49 -1.26; O 126: -0.81 1.36 1.97; O 128: -2.64 -0.47 0.10; O 132: 1.83 -0.80 1.85; O 78: 2.08 1.74 0.35; Ga 27: 0.48 0.55 -3.02; O 165: -1.39 0.45 -2.49; O 144: 0.41 2.18 -1.99; O 116: -1.12 -1.79 2.22; Ga 38: -2.60 0.82 1.42; O 79: 3.38 -1.65 -0.52; O 164: 1.31 -3.57 0.61; Ga 58: 3.49 -0.39 -2.03; Ga 47: 2.12 2.55 -1.40; Ga 42: 3.58 -0.79 1.09; In 17: -1.71 2.67 -1.95; In 21: 0.71 -2.78 2.41; O 134: -2.99 2.26 0.28; O 114: 1.77 1.67 3.02; Ga 48: 1.48 -2.35 -4.10", "about_this_form": ["A wider search in r²SCAN has since found a lower form at this site and charge.", "In r²SCAN this form's highest filled level lies over the conduction edge or within 0.3 eV of it, so in a larger cell the band may take its electrons.", "Its H is bonded as at charge +1, and metals nearby trap the two further electrons. Except in Ga-rich films with no In, such forms nearly always lie over their site's form at +1 in HSE06, even with the Fermi level at the conduction edge."], "nuclei": [{"nucleus": "²H of atom 173", "is": "an H on metal", "neighbours_(and_how_many_O_each_metal_has)": "Ga at 1.65 Å (3 O), Ga at 1.75 Å (4 O); nearest O at 2.53 and 2.53 Å", "C_Q_MHz": {"r²SCAN": 0.099, "LAK": 0.103, "HSE06": 0.103}, "η": {"r²SCAN": 0.05, "LAK": 0.06, "HSE06": 0.05}}, {"nucleus": "¹⁷O of atom 135", "is": "the most changed O within 4 Å", "neighbours_(and_how_many_O_each_metal_has)": "Ga at 1.83 Å (5 O), Ga at 1.93 Å (5 O), In at 2.15 Å (5 O)", "from_the_defect_Å": 1.93, "in_the_perfect_film": "Ga at 1.84 Å (4 O), Ga at 2.03 Å (5 O), Ga at 2.16 Å (5 O), In at 2.25 Å (6 O)", "moved_from_there_Å": 1.21, "in_the_perfect_film_in_r²SCAN": {"C_Q_MHz": 3.34, "η": 0.68}, "C_Q_MHz": {"r²SCAN": 5.13, "LAK": 4.9, "HSE06": 5.38}, "η": {"r²SCAN": 0.58, "LAK": 0.59, "HSE06": 0.58}}, {"nucleus": "⁷¹Ga of atom 43", "is": "the nearest metal to an H on metal", "neighbours": "O at 1.80, 1.83 and 1.86 Å; H at 1.65 Å; nearest metal Ga at 2.89 Å", "from_the_defect_Å": 1.61, "in_the_perfect_film": "O at 1.81, 1.84, 1.85 and 1.87 Å; nearest metal Ga at 2.87 Å", "moved_from_there_Å": 0.41, "in_the_perfect_film_in_r²SCAN": {"C_Q_MHz": 18.4, "η": 0.52}, "C_Q_MHz": {"r²SCAN": 14.3, "LAK": 14.3, "HSE06": 15.2}, "η": {"r²SCAN": 0.44, "LAK": 0.44, "HSE06": 0.43}}, {"nucleus": "⁷¹Ga of atom 48", "is": "a metal with a share of the trapped electrons", "neighbours": "O at 1.95, 1.98 and 2.02 Å; nearest metal In at 2.84 Å", "from_the_defect_Å": 4.28, "in_the_perfect_film": "O at 1.82, 1.84, 1.87 and 1.88 Å; nearest metal Zn at 2.99 Å", "moved_from_there_Å": 0.43, "s_electrons_gained_in_r²SCAN": 0.17, "in_the_perfect_film_in_r²SCAN": {"C_Q_MHz": -10.9, "η": 0.34}, "C_Q_MHz": {"r²SCAN": -18.6, "LAK": -20.7, "HSE06": -19.8}, "η": {"r²SCAN": 0.6, "LAK": 0.54, "HSE06": 0.59}}, {"nucleus": "¹¹⁵In of atom 15", "is": "a metal with a share of the trapped electrons", "neighbours": "O at 2.15, 2.17, 2.18, 2.22 and 2.31 Å; nearest metal Ga at 2.84 Å", "from_the_defect_Å": 2.53, "in_the_perfect_film": "O at 2.09, 2.10, 2.15, 2.16, 2.25 and 2.31 Å; nearest metal Ga at 3.00 Å", "moved_from_there_Å": 0.5, "s_electrons_gained_in_r²SCAN": 0.06, "in_the_perfect_film_in_r²SCAN": {"C_Q_MHz": 217, "η": 0.11}, "C_Q_MHz": {"r²SCAN": 178, "LAK": 174, "HSE06": 182}, "η": {"r²SCAN": 0.74, "LAK": 0.77, "HSE06": 0.76}}], "other_atoms_within_4_Å": {"columns": "the atom (and its neighbours), its distance from the defect in Å, C_Q in MHz in the perfect film in r²SCAN, the same here in r²SCAN, LAK and HSE06, and η here in r²SCAN", "rows": ["Ga 37 (4 O and 1 H, was 4 O) 1.75 7.6 -14.9 -15.0 -15.6 0.61", "O 110 (InGa2) 2.35 4.93 5.65 5.21 5.90 0.28", "O 126 (Ga3) 2.53 5.08 4.52 4.19 4.75 0.55", "O 128 (InGa2) 2.68 5.62 5.74 5.40 5.95 0.31", "O 132 (InGa2Zn) 2.72 3.30 3.82 3.68 3.95 0.70", "O 78 (Ga3) 2.74 5.32 5.01 4.70 5.22 0.52", "Ga 27 (5 O) 2.74 11.0 10.4 10.5 10.7 0.81", "O 165 (InGa2) 2.79 4.29 3.61 3.46 3.70 0.55", "O 144 (InGa2) 2.98 5.42 4.95 4.65 5.12 0.81", "O 116 (In3) 3.07 3.23 3.02 2.81 3.13 0.31", "Ga 38 (4 O) 3.07 -24.1 -25.9 -26.0 -26.8 0.82", "O 79 (InGa2) 3.30 4.51 -3.59 -3.44 -3.72 0.40", "O 164 (In2Ga) 3.48 5.38 5.66 5.21 5.94 0.39", "Ga 58 (5 O) 3.53 -12.2 8.6 8.6 8.9 0.95", "Ga 47 (5 O) 3.59 -13.6 -20.8 -21.1 -21.6 0.59", "Ga 42 (4 O) 3.63 20.9 22.5 22.5 23.2 0.58", "In 17 (6 O, was 5 O) 3.72 155 -105 -105 -111 0.86", "In 21 (6 O) 3.74 336 305 303 318 0.52", "O 134 (In2Ga2) 3.76 2.44 2.77 2.58 2.93 0.81", "O 114 (Ga3Zn, was Ga2Zn) 3.88 4.23 2.33 2.20 2.44 0.96"]}, "run_times": ["r²SCAN ground state, with core levels and field gradients, in VASP, 2 runs (174 atoms): 530 to 864 s each on 16 vCPUs (AMD EPYC, Intel Xeon).", "LAK ground state, with core levels and field gradients, in VASP (174 atoms): 1,149 s on 16 vCPUs (AMD EPYC).", "HSE06 ground state, with core levels and field gradients, in VASP (174 atoms): 3,074 s on 16 vCPUs (Intel Xeon)."]}